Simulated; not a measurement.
{"formula": "C12H13N3O3", "space_group": "P-1", "property": "Bader charges", "method": {"name": "r²SCAN+rVV10, with Bader's analysis of the density", "program": "our DFT code", "known_error": "In our tests on over 100 crystals, our DFT code's and VASP's mean charges of an element differed by 0.01 e in the median, and by about 0.3 e at most, in perchlorates, where our DFT code's match a calculation with all the electrons."}, "notes": ["Sites are numbered by element in the order of the structure's list, and are given only where an element's atoms differ by 0.05 e or more.", "A Bader charge is not an oxidation state: in a salt it's usually smaller, and in an alloy it also counts how the atoms share the space.", "Our own script averages the atoms' charges, and gives any maximum of the density on a bond between two like atoms of a non-metal or metalloid to those atoms."], "caution": "The crystal's structure or ground state is in some doubt; see the notes after the results.", "values": {"mean_charges_e": {"C": 0.33, "H": 0.3, "O": -1.27, "N": -1.33}, "charges_of_unlike_sites_e": {"C1": -0.04, "C2": -0.05, "C3": -0.04, "C4": 1.32, "C5": 0.41, "C6": -0.01, "C7": 0.49, "C8": -0.04, "C9": 0.46, "C10": -0.05, "C11": 0.95, "C12": 0.56, "H1": 0.07, "H2": 0.62, "H3": 0.08, "H4": 0.12, "H5": 0.07, "H6": 0.18, "H7": 0.61, "H8": 0.05, "H9": 0.05, "H10": 0.63, "H11": 0.56, "H12": 0.16, "H13": 0.63, "N1": -1.37, "N2": -1.27, "N3": -1.36}, "mean_basin_volumes_Å3": {"C": 9.7, "H": 4.5, "O": 18.5, "N": 12.8}}, "structure": {"cell": {"a": 6.61, "b": 8.842, "c": 9.577, "alpha": 95.72, "beta": 101.54, "gamma": 92.63}, "sites": [["C", "2i", 0.1641, 0.2272, 0.0653], ["C", "2i", 0.17, 0.1197, 0.1617], ["C", "2i", 0.2245, 0.3795, 0.1133], ["C", "2i", 0.1904, 0.8893, 0.3769], ["C", "2i", 0.1857, 0.6923, 0.5459], ["C", "2i", 0.235, 0.1627, 0.3097], ["C", "2i", 0.2399, 0.0508, 0.411], ["C", "2i", 0.2905, 0.4233, 0.2598], ["C", "2i", 0.2274, 0.6706, 0.6862], ["C", "2i", 0.2948, 0.3168, 0.3572], ["C", "2i", 0.2793, 0.9608, 0.6152], ["C", "2i", 0.3209, 0.9335, 0.7568], ["H", "2i", 0.1115, 0.1921, 0.9517], ["H", "2i", 0.1146, 0.2961, 0.7602], ["H", "2i", 0.1245, 0.0013, 0.1237], ["H", "2i", 0.1325, 0.6027, 0.4592], ["H", "2i", 0.2228, 0.4634, 0.038], ["H", "2i", 0.2158, 0.5589, 0.7222], ["H", "2i", 0.2788, 0.2552, 0.6731], ["H", "2i", 0.3399, 0.5416, 0.2971], ["H", "2i", 0.3462, 0.3518, 0.4711], ["H", "2i", 0.3037, 0.7707, 0.1391], ["H", "2i", 0.3312, 0.7712, 0.8968], ["H", "2i", 0.3792, 0.0232, 0.843], ["H", "2i", 0.4792, 0.286, 0.8787], ["O", "2i", 0.1365, 0.8028, 0.2606], ["O", "2i", 0.2546, 0.3293, 0.7514], ["O", "2i", 0.3956, 0.7563, 0.0709], ["N", "2i", 0.2142, 0.837, 0.5096], ["N", "2i", 0.2942, 0.0893, 0.5548], ["N", "2i", 0.2954, 0.791, 0.7893]], "relaxed_in": "r²SCAN+rVV10", "starting_structure": "a measured one from the Crystallography Open Database"}, "ground_state": {"method": "r²SCAN+rVV10", "program": "our DFT code", "energy_above_hull_meV_per_atom": 179, "magnetic_order": "none"}, "notes_on_the_results": {"notes": ["The remaining notes are on the crystal's structure and ground state.", "Its volume ends 7% smaller than in the measured structure from which it began. The calculation leaves out thermal and zero-point expansion.", "In our tests on crystals of molecules, so narrow a gap in r²SCAN+rVV10 was typically 25 to 40% narrower than HSE06's, which may itself be too narrow."]}, "run_times": {"this_property": ["Our DFT code, r²SCAN+rVV10 single point with Bader charges (62 atoms, 72 k-points): 42 s on 16 vCPUs (AMD EPYC)."]}}